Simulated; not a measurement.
{"formula": "ZnMnF5", "space_group": "P2_1/c", "property": "band gap", "method": {"name": "HSE06, without phonons or spin–orbit coupling", "program": "dft", "known_error": "In our tests on 44 magnetic insulators of 3d metals, HSE06 missed the measured gap, mostly an edge of absorption, by 0.7 eV on average, and was usually too wide."}, "notes": ["Whether the gap is direct is judged in the zone of the magnetic cell, which is twice as large as the crystal's primitive cell and folds its bands.", "Excitations within a partly filled d shell can absorb light far below this gap.", "The remaining notes are on the crystal's structure and ground state.", "r²SCAN+U can choose the wrong magnetic order, or give one to a crystal that really has none."], "structure": {"cell": {"a": 5.005, "b": 9.478, "c": 7.756, "beta": 110.43}, "sites": [["Zn", "4e", 0.0264, 0.0124, 0.2268], ["Mn", "4e", 0.3873, 0.2409, 0.6272], ["F", "4e", 0.0781, 0.1215, 0.6136], ["F", "4e", 0.1412, 0.112, 1.0081], ["F", "4e", 0.3038, 0.6411, 0.3455], ["F", "4e", 0.3131, 0.161, 0.3589], ["F", "4e", 0.3752, 0.6019, 0.7487]], "relaxed_in": "r²SCAN+U (U = 1.7 eV on Mn)", "starting_structure": "a calculated one from the Materials Project"}, "values": {"band_gap_eV": 3.9, "gap_type": "indirect, but nearly direct", "least_direct_gap_eV": 3.92, "sizes_of_the_largest_moments_within_atomic_spheres_μB": {"Mn": 3.25}}, "ground_state": {"method": "r²SCAN+U", "program": "dft", "energy_above_hull_meV_per_atom": 34, "band_gap_eV": 2.08, "magnetic_order": "antiferromagnetic"}, "run_times": {"this_property": ["HSE06 single point with band energies (56 atoms, 12 k-points, bands at 6 k-points, spin-polarised): 2.0 min on 32 vCPUs (Intel Xeon)."]}}